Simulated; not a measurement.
{"formula": "Eu2Fe2Ge2C", "space_group": "C2/m", "property": "magnetic ground state among collinear orders", "method": {"name": "r²SCAN", "program": "dft", "known_error": "On metals of V to Ni other than oxides and halides in our tests, it told rightly whether a magnet has a net moment or is an antiferromagnet in 82 of 96, made strong magnets' net moments 14% too large on average, and gave moments to 13 of 22 that have no magnetic order. Its competing phases and elements may have used any of our builds. Put on one zero, their energies agreed within 0.13 meV per atom in nine of ten, but about one magnetic run in fifty ended in another state."}, "notes": ["The moments are spins alone, and a site's is that within a sphere whose radius is about 0.4 of its atom's shortest bond.", "The polarisation is averaged over about 0.1 eV.", "Moments that are too large can reverse the polarisation's sign, as they do in iron.", "Eu's filled 4f levels lie too high, and can add states of one spin at the Fermi level, so the polarisation may be far too large.", "r²SCAN puts Eu's filled 4f levels too high, which narrows the gap of a compound of divalent Eu or closes it, and its volume can be 5% too small. It also binds trivalent Eu too weakly, by about 0.6 eV for each Eu atom beyond its usual error, in our test against measurement. r²SCAN puts the magnetic metals Cr, Fe and Co too low in energy beside many of their compounds, so one that has been made can seem unstable, most of all where that element is among its competing phases.", "In our tests r²SCAN made most magnetic metals' net moments too large, a few by over half. A weak moment can be several times too large, and even a large one may not be real."], "caution": "Some of these results are doubtful; see the notes after them.", "structure": {"cell": {"a": 11.103, "b": 4.121, "c": 7.15, "beta": 129.24}, "sites": [["Eu", "4i", 0.4405, 0, 0.7056], ["Fe", "4i", 0.1918, 0, 0.0866], ["Ge", "4i", 0.1706, 0, 0.7282], ["C", "2a", 0, 0, 0]], "relaxed_in": "r²SCAN", "starting_structure": "a calculated one from the Open Quantum Materials Database"}, "values": {"magnetic_order": "ferrimagnetic", "kind_of_order_is_decided_in_this_method": false, "net_moment_μB_per_formula_unit": 13.73, "magnetisation_T": 1.26, "site_moments_μB": {"Eu": 6.61, "Fe": [1.92, -1.95], "Ge": [0.01, -0.04]}, "spin_polarisation_at_fermi_level_percent": 56, "list_of_orders": [{"order": "the ground state's order (spins opposed in all of the Fe–Fe pairs at 3.08 Å, all at 3.61 Å, all at 5.53 Å, none of the Eu–Eu pairs at 3.53 Å and half of the Eu–Fe pairs at 3.14 Å)", "energy_meV_per_magnetic_atom": -132}, {"order": "spins opposed in all of the Fe–Fe pairs at 3.08 Å, all at 3.61 Å, all at 5.53 Å, all of the Eu–Eu pairs at 3.53 Å and none of the Eu–Fe pairs at 3.14 Å", "energy_meV_per_magnetic_atom": -129}, {"order": "spins opposed in all of the Fe–Fe pairs at 3.08 Å, all at 3.61 Å, all at 5.53 Å, all of the Eu–Eu pairs at 3.53 Å and all of the Eu–Fe pairs at 3.14 Å", "energy_meV_per_magnetic_atom": -127}, {"order": "Eu opposed to Fe (spins opposed in none of the Fe–Fe pairs at 3.08 Å, none at 3.61 Å, none at 5.53 Å, none of the Eu–Eu pairs at 3.53 Å and all of the Eu–Fe pairs at 3.14 Å)", "energy_meV_per_magnetic_atom": -8.3}, {"order": "parallel spins", "energy_meV_per_magnetic_atom": 0}]}, "ground_state": {"method": "r²SCAN", "program": "dft", "energy_above_hull_meV_per_atom": 84}, "notes_on_the_results": {"notes": ["By their coarse meshes of k-points, the list's energies can be several meV off.", "The magnetic order is undecided, since the lowest states are too close to rank with confidence. One of them has opposed spins and no net moment, and the values are for another. Fe spins are opposed in all of the Fe–Fe pairs at 3.08 Å and in all at 3.61 Å.", "This is the lowest state found from 40 collinear starts. The list's distances and energies, per Eu or Fe atom, are from rougher runs with fewer k-points, on one structure close to the final one. With the two compared states relaxed and with the full k-points, this state lies 82 meV per Eu or Fe atom below parallel spins. The list leaves out further states, from −126 up.", "In its magnetic order, a distortion shifts atoms by up to 0.02 Å, which is averaged out in the structure that is given."]}}